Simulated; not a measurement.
{"step": "CHCN* → CH* + CN*", "face": "NiSi(010)", "about": "Part of a network of reactions for the thermal atomic layer deposition of NiSi on itself. The slab was cut from the crystal at rev-vdW-DF2's lattice (a = 5.156, b = 3.364, c = 5.600 Å), and is 6.7 Å thick, with its lowest 40% of atoms held and Ni and Si outermost. In rev-vdW-DF2 its surface energy is 16% above that of the lowest face that was tried, (111), at chemical potentials midway between those of the film's equilibria with its two neighbouring solids. In rev-vdW-DF2's tests of this slab with Cl, CO and an adatom, a finer k-mesh than the energies' moved an energy of adsorption by up to 0.01 eV (0.9%), a wider cell (where the site was the same) by 0.05 eV (3.9%), and more held layers by 0.03 eV (2.3%), where the percentages are of those energies' mean size. Large adsorbates in the wide cell also shift the top atoms sideways, by up to 0.5 Å, which those tests don't cover. ", "method": "Plane-wave PAW DFT in our DFT code. rev-vdW-DF2 made the structures and vibrations, from starts that learned potentials proposed, and r²SCAN+rVV10, optB88-vdW and RPBE are single points on those structures. optB88-vdW is close kin to rev-vdW-DF2, so their agreement shows little, and RPBE has no dispersion, so it binds large fragments too weakly. A star marks what is adsorbed. Each fragment is alone in its cell on a clean face, where a film that grows is crowded and rough. Energies are electronic, with no zero-point energy unless they say so. The slab is Ni40Si40, with its lowest 32 atoms held, in a cell of 1.16 nm² by 22.5 Å, with a dipole correction. Its k-mesh is 2×2 shifted for structures and 3×3 shifted for energies, which are extrapolated from a Gaussian smearing of 0.2 eV. Each energy had a search for lower electronic states. rev-vdW-DF2's also tested for a magnet, and the other methods have spin only where it found one. Wavenumbers are with the slab held still, so by the reduced mass the stretch of a bond to one of its atoms is too low, by up to about half where that atom is much the lighter. Reactants and products are each at their lowest found, and apart, from runs that aren't among those timed here. Atoms count as bonded within 1.22 times the sum of their covalent radii plus 0.1 Å, and hollows of different stacking aren't told apart.", "search": "The learned potential PET-MAD began 18 scans and 40 guesses with the bonds half made, and refined the lowest, which it also tried at 24 other places. Another learned potential climbed from 32 copies of the lowest tops. DFT tried 2 of the lowest paths, and a lower one may exist. Moves between sites and conformers are taken to be faster than the step. One calculator jumped between all these structures, which is the likely cause of any warning on its trajectory's energy.", "known_errors": ["Against 15 barriers of small molecules on Ru, Rh, Ir and NiAl, derived from measurements (three are those of functionals that match molecular beams, one of them RPBE), the mean absolute error was 0.41 eV (46% of the mean size) in rev-vdW-DF2, 0.50 (55%) in r²SCAN+rVV10, 0.35 (39%) in optB88-vdW and 0.16 (18%) in RPBE. On average rev-vdW-DF2 put the 7 from the gas 0.56 eV (77%) too low, the 5 splittings on the surface 0.29 eV (31%) too low and the 3 recombinations 0.28 eV (22%) too high. In rev-vdW-DF2, 29 differences between them of over 0.2 eV (0.87 on average) were 58% off, and 86% had the right sign. So rev-vdW-DF2 missed our pass mark (0.2 eV and 25%, with differences under 50% off and 85% right in sign). RPBE met it. Trends between faces are barely tested. No measured case had a halogen, a precursor or a large ligand, or was on Mo or a silicide.", "A random 162 steps were searched again on PET-MAD alone, about three times as hard and from another seed. In rev-vdW-DF2 its top was over 0.1 eV lower (about 14% of a typical barrier) in 24, and that much higher in 11. Only 10 of the lower ones were converged saddles that lead to the products, and those were at most 0.5 eV lower.", "As a test of the program alone, VASP made r²SCAN+rVV10 single points on the same structures for 1099 steps of smaller fragments without spin. Its barriers differed from our DFT code's by a mean 0.004 eV (0.6% of their mean size), and by at most 0.03."], "outcome": "The top is a saddle that was converged on DFT's forces, with a negative curvature along its mode. DFT relaxations from its two sides gave the structures before and after it. Those could stop at 0.05 eV/Å, so either may be a shelf and no true minimum.", "top_above_the_reactants_eV": {"rev-vdW-DF2": 1.0, "r²SCAN+rVV10": 1.1, "optB88-vdW": 1.04, "RPBE": 1.08, "range": "0.10 eV, 9% of their mean size (0.10 eV without RPBE)"}, "reaction_energy_eV": {"rev-vdW-DF2": -0.18, "r²SCAN+rVV10": -0.22, "optB88-vdW": -0.19, "RPBE": -0.09, "range": "0.13 eV, 76% of their mean size (0.04 eV without RPBE)", "signs": "agree"}, "rates": {"about": "By transition-state theory, at kT/h over the highest in free energy of the top and the two sides, with no tunnelling, diffusion or count of equivalent paths. Where two fragments meet, a constant is per site, and is to be multiplied by both coverages. The adsorbate's atoms vibrate harmonically on a rigid slab, with imaginary modes and those under 50 cm⁻¹ raised to that, which understates the entropy of what is loosely bound.", "°C": [200, 300, 400], "forward": {"rev-vdW-DF2_zero_point_change_to_the_top_eV": -0.06, "rev-vdW-DF2_prefactor_over_the_top_at_300_°C_per_s": "3.4e+12", "log10_rate_constant_per_s": {"rev-vdW-DF2": [2.6, 4.3, 5.6], "r²SCAN+rVV10": [1.5, 3.4, 4.8], "optB88-vdW": [2.1, 3.9, 5.2], "RPBE": [1.6, 3.6, 4.9], "range": [1.1, 0.9, 0.8], "range_without_RPBE": [1.1, 0.9, 0.8]}}, "backward": {"rev-vdW-DF2_zero_point_change_to_the_top_eV": -0.01, "rev-vdW-DF2_prefactor_over_the_top_at_300_°C_per_s": "4.9e+12", "log10_rate_constant_per_s": {"rev-vdW-DF2": [0.2, 2.4, 3.9], "r²SCAN+rVV10": [-1.3, 1.1, 2.9], "optB88-vdW": [-0.4, 1.9, 3.5], "RPBE": [0.3, 2.5, 4.0], "range": [1.6, 1.4, 1.1], "range_without_RPBE": [1.5, 1.3, 1.0]}}}, "in_rev-vdW-DF2": {"apart": {"CHCN*": "C to 1 Ni and 1 Si; N to 1 Si", "CH*": "C to 1 Ni and 2 Si", "CN*": "C to 1 Ni; N to 1 Si"}, "along_the_path": {"before": {"eV_against_the_top_on_the_structures_mesh": -0.52, "parting_C1–C3_Å": 1.5, "bonded": "C to 2 Si; C to 1 Ni; N to 1 Si"}, "top": {"eV_against_the_top_on_the_structures_mesh": 0.0, "parting_C1–C3_Å": 1.93, "bonded": "C to 1 Ni and 2 Si; C to 1 Ni and 1 Si; N to 1 Si"}, "after": {"eV_against_the_top_on_the_structures_mesh": -0.32, "parting_C1–C3_Å": 2.58, "bonded": "C to 1 Ni and 2 Si; C to 2 Ni and 1 Si; N to 1 Si"}}, "at_the_top": {"bonds_to_the_slab_Å": {"C1–Si(s)": [1.91, 1.95], "C1–Ni(s)": [2.22], "C3–Ni(s)": [1.83], "C3–Si(s)": [2.4], "N4–Si(s)": [1.84]}, "own_bonds_Å": {"C1–H2": 1.1, "C1–C3": 1.93, "C3–N4": 1.24}, "bader_charge_e": -2.17, "bader_charges_e": {"C1": -1.32, "H2": 0.08, "C3": 0.58, "N4": -1.5}, "work_function_eV": {"clean": 5.01, "with_it": 4.91}, "d_band_centre_of_the_bonded_atoms_when_clean_eV": -1.77, "largest_move_of_a_slab_atom_Å": 0.33, "wavenumbers_cm-1": "334i 183 281 389 408 478 503 598 906 914 1620 2994", "structure_Å": "C1 0.00 0.00 1.07; H2 -0.10 -0.11 2.16; C3 1.13 1.55 1.20; N4 0.55 2.59 1.55; Si(s) 0.53 -1.53 0.06; Si(s) -1.36 0.89 0.00; Ni(s) 2.02 0.31 0.20; Si(s) 0.71 3.60 0.02"}}, "run_times": ["a search for a fragment's poses with the learned potential PET-MAD (84 atoms): 413 s on 16 vCPUs (Intel Xeon).", "a search for a step's saddles with the learned potential PET-MAD (84 atoms): 810 s on 16 vCPUs (AMD EPYC).", "rev-vdW-DF2 search for a saddle and its ends in our DFT code, with the learned potential PET-MAD choosing the steps (84 atoms): 513 s on 16 vCPUs (AMD EPYC).", "rev-vdW-DF2 relaxation of a slab in our DFT code (80 atoms): 40 s on 16 vCPUs (Intel Xeon).", "rev-vdW-DF2 single point on a slab in our DFT code, with a search for lower electronic states, 3 runs (80 to 84 atoms): 25 to 288 s each on 16 vCPUs (AMD EPYC, Intel Xeon).", "r²SCAN+rVV10 single point on a slab in our DFT code, with a search for lower electronic states, 2 runs (80 to 84 atoms): 133 to 243 s each on 16 vCPUs (AMD EPYC, Intel Xeon).", "optB88-vdW single point on a slab in our DFT code, with a search for lower electronic states, 2 runs (80 to 84 atoms): 48 to 63 s each on 16 vCPUs (AMD EPYC, Intel Xeon).", "RPBE single point on a slab in our DFT code, with a search for lower electronic states, 2 runs (80 to 84 atoms): 28 to 93 s each on 16 vCPUs (AMD EPYC, Intel Xeon).", "searches for saddles and their ends with a learned potential, and not DFT (84 atoms): 16 s on one shared H100.", "rev-vdW-DF2 force constants of an adsorbate by finite differences in our DFT code (84 atoms): 431 s on 16 vCPUs (AMD EPYC)."]}